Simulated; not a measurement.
{"formula": "PtSe2", "space_group": "R-3m", "property": "electronic permittivity and Born charges", "method": {"name": "HSE06 perturbation theory, with the ions held, on the structure from r²SCAN+rVV10", "program": "dft", "known_error": "In our tests of HSE06 on 19 crystals without moments, the electronic permittivity was typically 2% from the measured one, and at worst 35% too low."}, "notes": ["Those differ slightly, which adds to the error of any difference between the runs, and can by itself fail a check.", "The structure's stability wasn't tested in HSE06.", "The values leave out spin–orbit coupling."], "caution": "Some of these results are doubtful; see the notes after them.", "values": {"electronic_permittivity": null, "refractive_index": null, "principal_refractive_indices": null, "birefringence": null, "reflectance_below_the_gap": null, "electronic_polarisability_Å3_per_formula_unit": null, "electronic_permittivity_tensor": null, "born_charges_e": null}, "structure": {"cell": {"a": 3.708, "c": 33.216}, "sites": [["Pt", "6c", 0, 0, 0.0804], ["Se", "6c", 0, 0, 0.2132], ["Se", "6c", 0, 0, 0.3745]], "relaxed_in": "r²SCAN+rVV10", "starting_structure": "a calculated one from the Open Quantum Materials Database"}, "ground_state": {"method": "r²SCAN+rVV10", "program": "dft", "energy_above_hull_meV_per_atom": 5, "magnetic_order": "none"}, "notes_on_the_results": {"notes": ["The numbers that follow are only as calculated, and are too unsure to count as results. The response to a field didn't converge with the k-points of our usual mesh, and no finer one was run.", "Electronic permittivity ε∞, with the ions held: 17.43 in the plane of a and b and 8.69 along c, with a mean of 14.51. Well below the gap and above the vibrations, the mean gives a refractive index of 3.810, and the birefringence is 1.228, with the lower index for a field along c.", "Born charges in e, as means over directions: Pt +1.89 (principal values −0.15, +2.92 and +2.92), Se1 −1.03 (principal values −1.57, −1.57 and +0.05), Se2 −0.86 (principal values −1.34, −1.34 and +0.10).", "Where the gap without exact exchange is narrow or closed, as it is here, HSE06's electronic permittivity can be far off.", "The remaining notes are on the crystal's structure and ground state.", "The crystal lies 5 meV per atom above another structure of this formula, a measured one (COD 1539198) in space group P-3m1.", "In r²SCAN+rVV10, a gap as narrow as this crystal's is often half the real one, or less."]}, "run_times": {"this_property": ["HSE06 single point (6 atoms, 100 k-points): 9 s on 16 vCPUs (AMD EPYC).", "HSE06 DFPT permittivity and Born charges with their ground state (6 atoms, 100 k-points): 11 min on 16 vCPUs (AMD EPYC).", "r²SCAN DFPT permittivity and Born charges with their ground state (6 atoms, 100 k-points): 2.7 min on 4 vCPUs (AMD EPYC).", "r²SCAN DFPT permittivity and Born charges with their ground state (6 atoms, 432 k-points, further k-points of its own for the field's response): 47 s on 16 vCPUs (AMD EPYC).", "Together these used 3.3 vCPU-hours."]}}